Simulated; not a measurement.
{"formula": "C24H24MnN6O4", "space_group": "P-1", "property": "magnetic ground state among collinear orders", "method": {"name": "r²SCAN+rVV10", "program": "dft", "known_error": "On insulators without a U in our tests, it told rightly whether a magnet has a net moment or is an antiferromagnet in 124 of 135, missed measured ordered moments by 0.4 μB on average, and gave an order to 9 of 22 that really have none. Its competing phases and elements may have used one too. Put on one zero, their energies agreed within 0.13 meV per atom in nine of ten, but about one magnetic run in fifty ended in another state."}, "notes": ["The moments are spins alone, and a site's is that within a sphere whose radius is about 0.4 of its atom's shortest bond.", "Without a U, the gap in r²SCAN+rVV10 of a compound with moments on an open d shell can be several times too narrow."], "caution": "Some of these results are doubtful; see the notes after them.", "values": {"magnetic_order": "antiferromagnetic", "kind_of_order_is_decided_in_this_method": true, "net_moment_μB_per_formula_unit": 0.0, "site_moments_μB": {"Mn": [4.2, -4.2]}, "list_of_orders": [{"order": "the ground state's order (spins opposed in all of the Mn–Mn pairs at 5.02 Å, none at 9.30 Å and none at 11.55 Å)", "energy_meV_per_magnetic_atom": -6.1}, {"order": "spins opposed in all of the Mn–Mn pairs at 5.02 Å, none at 9.30 Å and all at 11.55 Å", "energy_meV_per_magnetic_atom": -6.1}, {"order": "spins opposed in all of the Mn–Mn pairs at 5.02 Å, all at 9.30 Å and all at 11.55 Å", "energy_meV_per_magnetic_atom": -6.0}, {"order": "spins opposed in all of the Mn–Mn pairs at 5.02 Å, all at 9.30 Å and none at 11.55 Å", "energy_meV_per_magnetic_atom": -5.9}, {"order": "parallel spins", "energy_meV_per_magnetic_atom": 0}]}, "structure": {"cell": {"a": 5.023, "b": 9.299, "c": 11.549, "alpha": 93.69, "beta": 93.23, "gamma": 104.06}, "sites": [["N", "2i", 0.1133, 0.0847, 0.8282], ["N", "2i", 0.1126, 0.197, 0.6688], ["N", "2i", 0.3138, 0.1232, 0.6601], ["H", "2i", -0.0664, 0.2035, 0.5036], ["H", "2i", 0.0197, 0.4335, 0.3357], ["H", "2i", 0.1142, 0.6637, 0.3909], ["H", "2i", 0.1715, 0.7814, 0.2047], ["H", "2i", 0.1441, 0.5927, 0.0986], ["H", "2i", 0.2137, 0.3432, 0.1341], ["H", "2i", 0.1954, 0.4985, 0.7612], ["H", "2i", 0.2812, 0.6864, 0.7333], ["H", "2i", 0.2986, 0.1986, 0.2912], ["H", "2i", 0.1864, 0.1242, 0.4221], ["H", "2i", 0.443, 0.989, 0.7835], ["H", "2i", 0.4709, 0.8506, 0.6077], ["Mn", "1a", 0, 0, 0], ["C", "2i", -0.0048, 0.1729, 0.7689], ["C", "2i", 0.0383, 0.2824, 0.5754], ["C", "2i", 0.1953, 0.5746, 0.6929], ["C", "2i", 0.2822, 0.3938, 0.5367], ["C", "2i", 0.3033, 0.5526, 0.0574], ["C", "2i", 0.3061, 0.057, 0.7583], ["C", "2i", 0.3394, 0.4128, 0.0761], ["C", "2i", 0.3548, 0.5377, 0.5934], ["C", "2i", 0.3538, 0.1993, 0.3843], ["C", "2i", 0.4203, 0.7906, 0.9582], ["C", "2i", 0.4261, 0.3542, 0.4439], ["C", "2i", 0.4633, 0.6411, 0.9814], ["O", "2i", 0.1943, 0.8166, 0.9824], ["O", "2i", 0.3884, 0.1204, 0.0868]], "relaxed_in": "r²SCAN+rVV10", "starting_structure": "a measured one from the Crystallography Open Database"}, "ground_state": {"method": "r²SCAN+rVV10", "program": "dft", "energy_above_hull_meV_per_atom": 184}, "notes_on_the_results": {"notes": ["By their coarse meshes of k-points, the list's energies can be several meV off.", "Its volume ends 6% smaller than in the measured structure from which it began.", "Spins are opposed in all of the Mn–Mn pairs at 5.02 Å. The spins form alternating (100) layers, 4.9 Å apart.", "This is the lowest state found from 12 collinear starts. The list's distances and energies, per Mn, are from rougher runs with fewer k-points, on the structure relaxed from parallel spins. With the full k-points, and relaxed only where that promised a gain, this state lies 6.1 meV per Mn below parallel spins. Relaxing this order promised next to no gain, so its structure is the one to which the parallel start relaxed. The list leaves out further states, from −0.6 up.", "Holding a net 1 μB per Mn in place of 5 costs 2.0 eV with no atom moved, so that wasn't relaxed. Holding a net 3 μB per Mn in place of 5 costs 1.7 eV with no atom moved, so that wasn't relaxed."]}}